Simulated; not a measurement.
{"formula": "CoRh2Ir", "space_group": "Pmmm", "property": "magnetic ground state among collinear orders", "method": {"name": "r²SCAN", "program": "dft", "known_error": "On metals of V to Ni other than oxides and halides in our tests, it told rightly whether a magnet has a net moment or is an antiferromagnet in 82 of 96, made strong magnets' net moments 14% too large on average, and gave moments to 13 of 22 that have no magnetic order. Its competing phases and elements may have used any of our builds. Put on one zero, their energies agreed within 0.13 meV per atom in nine of ten, but about one magnetic run in fifty ended in another state."}, "notes": ["The moments are spins alone, and a site's is that within a sphere whose radius is about 0.4 of its atom's shortest bond.", "The values with spin–orbit coupling rest on a further run, with no atom moved and the spins started along c. All the others leave it out.", "r²SCAN puts the magnetic metals Cr, Fe and Co too low in energy beside many of their compounds, so one that has been made can seem unstable, most of all where that element is among its competing phases.", "Plain r²SCAN's moments in the antiferromagnetic metals that we tested were about right where the measured ones are large, but 1 to 2 μB too high where those are about 2 μB or less. Plain r²SCAN also gives moments, small or large, to many metals that have no magnetic order."], "caution": "Some of these results are doubtful; see the notes after them.", "values": {"magnetic_order": "antiferromagnetic", "kind_of_order_is_decided_in_this_method": true, "net_moment_μB_per_formula_unit": 0.0, "site_moments_μB": {"Co": [2.09, -2.09], "Rh": [0.27, -0.27]}, "with_spin_orbit": {"sizes_of_spin_moments_μB": {"Co": 2.08, "Rh": 0.24}}, "without_it_on_the_same_k_points": {"sizes_of_spin_moments_μB": {"Co": 2.08, "Rh": 0.24}}, "list_of_orders": [{"order": "the ground state's order (spins opposed in none of the Co–Co pairs at 2.67 Å, none at 3.77 Å and all at 5.28 Å)", "energy_meV_per_magnetic_atom": -16.9}, {"order": "parallel spins", "energy_meV_per_magnetic_atom": 0}, {"order": "spins opposed in none of the Co–Co pairs at 2.67 Å, all at 3.77 Å and all at 5.28 Å", "energy_meV_per_magnetic_atom": 32}, {"order": "spins opposed in half of the Co–Co pairs at 2.67 Å, all at 3.77 Å and all at 5.28 Å", "energy_meV_per_magnetic_atom": 34}, {"order": "spins opposed in all of the Co–Co pairs at 2.67 Å, all at 3.77 Å and all at 5.28 Å", "energy_meV_per_magnetic_atom": 58}]}, "structure": {"cell": {"a": 2.673, "b": 3.766, "c": 5.276}, "sites": [["Co", "1a", 0, 0, 0], ["Rh", "2t", 0.5, 0.5, 0.2447], ["Ir", "1c", 0, 0, 0.5]], "relaxed_in": "r²SCAN", "starting_structure": "a calculated one from the Alexandria database"}, "ground_state": {"method": "r²SCAN", "program": "dft", "energy_above_hull_meV_per_atom": 58}, "notes_on_the_results": {"notes": ["By their coarse meshes of k-points, the list's energies can be several meV off.", "Spins are parallel out to 4.62 Å, and opposed in all of the Co–Co pairs at 5.28 Å and in none at 5.35 Å. The spins form alternating (001) layers, 5.3 Å apart.", "This is the lowest state found from ten collinear starts. The list's distances and energies, per Co, are from rougher runs with fewer k-points, on the structure relaxed from parallel spins. With the two compared states relaxed and with the full k-points, this state lies 15.8 meV per Co below parallel spins. The list leaves out further states, from +49 up."]}}